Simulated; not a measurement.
{"material": "amorphous Nb₆₀Hf₃₃Te₇ oxide", "nominal_atomic_percent": {"Hf": 10.0, "Nb": 18.18, "O": 69.7, "Te": 2.12}, "how_its_cells_were_made": "The learned potential PET-MAD-S 1.6 cooled 6 melts of about 99 atoms (starting temperature 3600 to 4400 K) at 80 to 97 K/ps, with its pressure corrected to DFT's, to 45% of their starting temperature, and then to 300 K in a few ps. VASP, in r²SCAN+rVV10 without spin, then relaxed each glass's atoms and volume at 0 K. Springs kept the hot anions from pairing. So fast a quench leaves more disorder than a real glass has, and the composition may really crystallise or unmix.", "cells": 6, "density": {"method": "The volume that VASP's r²SCAN+rVV10 gave after the learned potential's quench.", "known_error": "It was 4% from the measured density (root mean square) in 45 oxide glasses and dense films.", "g_per_cm3": 5.91}, "thermal_conductivity": {"method": "Calculated by the harmonic theory of Allen and Feldman, in r²SCAN+rVV10 without spin, by our plane-wave PAW DFT code. That relaxed each cell's atoms again at its volume, to 0.003 eV/Å, and found its force constants by perturbation theory, at 500 eV and Γ. They were interpolated to 4×4×4 wavevectors, with the long-ranged forces of the Born charges. A mode's diffusivity sums its couplings to the others by the heat flux, and we gave that sum's delta function a Gaussian's standard deviation of 1.1 meV, which is four spacings of the lower half of the modes. The modes have Bose–Einstein statistics, and the structure is frozen at every temperature. Anharmonicity, the long free paths of sound waves, any electrons' heat and a film's interfaces are left out.", "known_error": "It usually reads low, and it failed its check on films. For about 55 bulk oxide glasses at room temperature, it gave a median 0.8 of the measured value, and 0.65 to 1.1 for eight in ten. About a quarter of those were measured as diffusivities, which we multiplied by our own heat capacities. For 19 oxide and nitride films the median was 0.8 too, but that range was 0.5 to 1.6, and it predicted the changes between one laboratory's films no better than assuming none. In–Zn and In–Ga–Zn oxides read 0.45 to 0.75, and no oxide of Hf or Zr could be checked. Other temperatures are nearly unchecked, and the cold values can be much lower still, as Si₃N₄'s was at 100 K.", "numerical_tests": "In tests on three to fourteen oxide cells each, other k-points, a higher cutoff or HSE06 moved the value at 300 K by under 2%. Twice the atoms moved Al₂O₃'s by 2%, and SiO₂'s by −1 ± 8%. VASP's force constants, with our own sum, agreed within 3% in two cells.", "cautions": ["Some of these results are doubtful; see the notes after them."], "at_300_k_w_per_m_k": 0.753, "its_standard_error_over_the_cells": 0.02, "by_cell_at_300_k_w_per_m_k": {"1": 0.71, "2": 0.794, "3": 0.746, "4": 0.792, "5": 0.765, "6": 0.712}, "thermal_diffusivity_at_300_k_mm2_per_s": 0.333, "by_temperature_w_per_m_k": {"100 K": 0.382, "150 K": 0.521, "200 K": 0.623, "250 K": 0.698, "300 K": 0.753, "400 K": 0.825, "500 K": 0.868, "600 K": 0.893}, "notes_on_the_results": {"cautions": ["In cells 1 and 2, some interpolated modes away from Γ are imaginary, and are left out."]}}, "minimum_thermal_conductivity": {"method": "Cahill and Pohl's formula, for comparison, with the speeds of sound from Voigt's averages of VASP's r²SCAN+rVV10 elastic constants. For those a learned potential proposed how the ions follow a strain.", "known_error": "For about 75 oxides and nitrides, the value at 300 K was a median 1.0 times the measured one, and 0.7 to 1.6 for eight in ten. Such cells' Young's moduli average about a fifth under the measured ones, so the speeds are probably a tenth low.", "longitudinal_and_transverse_speeds_km_per_s": [4.48, 2.4], "at_300_k_w_per_m_k": 0.83, "at_high_temperature_w_per_m_k": 0.9}, "thermodynamics": {"method": "Our harmonic sums over the same r²SCAN+rVV10 modes of our DFT code, at constant volume.", "known_error": "They weren't checked against measurements. They leave out anharmonicity, expansion, the glass transition and the configurational entropy.", "heat_capacity_j_per_g_k": {"100 K": 0.162, "150 K": 0.241, "200 K": 0.303, "250 K": 0.348, "300 K": 0.383, "400 K": 0.427, "500 K": 0.453, "600 K": 0.469}, "vibrational_entropy_at_300_k_j_per_k_and_mole_of_atoms": 20.0, "zero_point_energy_mev_per_atom": 70.0}, "vibrations": {"method": "Our sums over the same harmonic r²SCAN+rVV10 modes and Allen–Feldman diffusivities of our DFT code, with the cells pooled. A participation ratio is 1 where all atoms share a mode's energy equally.", "known_error": "They weren't checked against measurements. In four cells of various glasses, VASP's wavenumbers agreed within about 5 cm⁻¹ (root mean square). So small a cell describes the lowest band poorly, and overstates a localised mode's participation ratio.", "columns": ["per cent of the modes", "their mean diffusivity in mm²/s", "per cent of the conductivity at 300 K", "their mean participation ratio at Γ", "per cent of the infrared intensity at Γ, by the Born charges of every cell"], "by_wavenumber_per_cm": {"0 to 50": [2.2, 0.795, 6.9, 0.2, 0.1], "50 to 100": [7.6, 0.483, 14.6, 0.26, 0.8], "100 to 150": [8.8, 0.387, 13.3, 0.33, 2.1], "150 to 200": [9.0, 0.347, 11.8, 0.41, 3.8], "200 to 250": [9.3, 0.321, 10.9, 0.42, 5.6], "250 to 300": [8.3, 0.305, 8.8, 0.42, 7.8], "300 to 350": [7.6, 0.281, 7.0, 0.4, 8.7], "350 to 400": [7.1, 0.267, 5.9, 0.37, 6.7], "400 to 450": [6.4, 0.231, 4.3, 0.31, 7.3], "450 to 500": [5.8, 0.21, 3.2, 0.26, 8.0], "500 to 550": [4.5, 0.225, 2.5, 0.21, 8.7], "550 to 600": [3.7, 0.253, 2.1, 0.21, 8.5], "600 to 650": [4.4, 0.267, 2.4, 0.23, 9.3], "650 to 700": [4.0, 0.283, 2.0, 0.23, 9.4], "700 to 750": [2.2, 0.311, 1.1, 0.24, 4.2], "750 to 800": [2.1, 0.372, 1.1, 0.25, 2.7], "800 to 850": [2.6, 0.325, 1.1, 0.23, 2.8], "850 to 900": [2.4, 0.309, 0.8, 0.17, 1.9], "900 to 950": [1.5, 0.194, 0.3, 0.12, 1.3], "950 to 1000": [0.7, 0.082, 0.0, 0.07, 0.3]}}, "dielectric_response": {"method": "Perturbation theory in r²SCAN+rVV10 by our DFT code, on a shifted 2×2×2 mesh, with the ions' part from the harmonic modes at Γ. One soft mode can dominate that part in a cell, so these are medians over every cell.", "known_error": "These weren't themselves checked against measurements. In 356 oxide cells both constants were a median 2% above those of a method in VASP, whose static constant erred by about 25% against measured oxides. That one was 1.6 to 1.8 times too high for five of nine films with much La or Zr, and only 0.4 to 0.6 of the four highest measured constants, those of Nb₂O₅, SrTa₂O₆, LaLuO₃ and a bismuth borate.", "electronic_dielectric_constant": 4.53, "static_dielectric_constant": 22.2, "mean_born_charges_e": {"Hf": 5.52, "Nb": 5.96, "O": -2.49, "Te": 4.52}}, "run_times": ["r²SCAN+rVV10 relaxation, perturbation theory with a field and Allen–Feldman sums in our DFT code, 6 runs (99 atoms): 590 to 780 s each on 16 vCPUs (AMD EPYC)."]}